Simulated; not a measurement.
{"formula": "Na2YNpSe4", "space_group": "P2/m", "property": "electric field gradients and quadrupole couplings", "method": {"name": "r²SCAN+rVV10", "program": "dft", "known_error": "In our tests on 74 crystals, none a known magnet or with a U, 83 quadrupole couplings lay typically 10% from the measured ones, but small ones can be far off, and in four salts with nearly degenerate d orbitals Fe's Mössbauer splittings were mostly 1.6 to 3 times too large."}, "notes": ["The gradients are for atoms at rest. Vzz is the tensor's principal value of largest size. A coupling is the size of eQVzz/h, for the isotope's tabulated quadrupole moment Q (Stone, IAEA, INDC(NDS)-0833, 2021). A site's number counts its element's sites in the structure's order.", "Spin–orbit coupling is left out, which can move the gradients at and beside Np. In our tests it moved some heavy elements' by next to nothing, and Bi's in Bi₂Se₃ by over half.", "The gradients are those of the magnetic state, whose order, uneven filling of the orbitals or slight distortion can give a site a gradient or an asymmetry that the structure's symmetry forbids. Where it makes a site's atoms differ, the largest is given. An NQR line leaves out the hyperfine field of that order, which would split it.", "The remaining notes are on the crystal's structure and ground state.", "A partly filled 5f shell has several states in r²SCAN, and a calculation can end in one that is up to 0.1 eV per atom above the lowest, with another gap and another ranking of the magnetic orders.", "The ground state's moments on neptunium are the spins alone, without the orbital moments that spin–orbit coupling brings. The real moments on neptunium, and their order, may be quite different, or they may vanish.", "r²SCAN puts the filled 5f levels of neptunium too high and the empty ones too low, so the real gap may be much wider than r²SCAN's.", "With spin–orbit coupling a gap in r²SCAN+rVV10 is usually too narrow, so it needn't be nearer the real one than the gap without.", "r²SCAN+rVV10 can choose the wrong magnetic order, or give one to a crystal that really has none."], "structure": {"cell": {"a": 7.244, "b": 4.177, "c": 7.26, "beta": 109.43}, "sites": [["Na", "1a", 0, 0, 0], ["Na", "1e", 0.5, 0.5, 0], ["Y", "1f", 0, 0.5, 0.5], ["Np", "1g", 0.5, 0, 0.5], ["Se", "2m", 0.2391, 0, 0.7345], ["Se", "2n", 0.248, 0.5, 0.2632]], "relaxed_in": "r²SCAN+rVV10", "starting_structure": "a calculated one from the Alexandria database"}, "values": {"sites": {"Na1": {"Vzz_1e21_V_per_m2": -0.094, "asymmetry": 0.25, "Vzz_axis": "at 49° to its shortest bond (to Se)", "isotope": "23Na", "quadrupole_coupling_size_MHz": 0.236, "highest_NQR_line_MHz": 0.119}, "Na2": {"Vzz_1e21_V_per_m2": -0.055, "asymmetry": 0.77, "Vzz_axis": "at 44° to its shortest bond (to Se)", "isotope": "23Na", "quadrupole_coupling_size_MHz": 0.139, "highest_NQR_line_MHz": 0.076}, "Y": {"Vzz_1e21_V_per_m2": 0.93, "asymmetry": 0.03}, "Np": {"Vzz_1e21_V_per_m2": null}, "Se1": {"Vzz_1e21_V_per_m2": -1.87, "asymmetry": 0.36}, "Se2": {"Vzz_1e21_V_per_m2": 2.66, "asymmetry": 0.64}}}, "ground_state": {"method": "r²SCAN+rVV10", "program": "dft", "energy_above_hull_meV_per_atom": 3, "magnetic_order": "antiferromagnetic", "kind_of_order_is_decided_in_this_method": false}, "notes_on_the_results": {"notes": ["In 10²¹ V/m², Vzz comes out as +10.4 (asymmetry 0.13) at Np. That isn't given as a value, since the f shell may be partly filled, and this calculation can't be relied on for which of its orbitals are filled."]}, "run_times": {"this_property": ["r²SCAN+rVV10 single point with electric field gradients (16 atoms, 112 k-points, spin-polarised): 4.9 min on 16 vCPUs (Intel Xeon)."]}}